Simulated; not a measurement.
{"formula": "RbKPdAs", "space_group": "Ama2", "property": "band gap", "method": {"name": "HSE06, without phonons or spin–orbit coupling", "program": "dft", "known_error": "In our tests HSE06 closed several narrow gaps, of up to 0.3 eV, and an optical one of 0.75 eV. A zero can also be false where the real crystal has a lower symmetry."}, "notes": ["The remaining notes are on the crystal's structure and ground state.", "r²SCAN+rVV10 can give a metal moments that are too large, or that the real one lacks, and can choose the wrong order."], "caution": "The crystal's structure or ground state is in some doubt; see the notes after the results.", "values": {"band_gap_eV": 0.0, "sizes_of_the_largest_moments_within_atomic_spheres_μB": {"Pd": 0.19, "As": 0.14}}, "structure": {"cell": {"a": 5.816, "b": 7.82, "c": 10.07}, "sites": [["Rb", "4b", 0.25, 0.1483, 0], ["K", "4b", 0.25, 0.1511, 0.3413], ["Pd", "4a", 0, 0, 0.6656], ["As", "4b", 0.25, 0.2492, 0.6718]], "relaxed_in": "r²SCAN+rVV10", "starting_structure": "a calculated one from the Open Quantum Materials Database"}, "ground_state": {"method": "r²SCAN+rVV10", "program": "dft", "energy_above_hull_meV_per_atom": 5, "band_gap_eV": 0.0, "magnetic_order": "ferromagnetic", "kind_of_order_is_decided_in_this_method": false}, "notes_on_the_results": {"notes": ["Neither spin has a gap at the Fermi level in HSE06.", "The remaining notes are on the crystal's structure and ground state.", "The magnetic order is undecided, since a rougher run with opposed spins, which are slight within the atomic spheres, ended near or below parallel spins and wasn't followed up."]}, "run_times": {"this_property": ["HSE06 single point with band energies (8 atoms, 105 k-points, bands at 9 k-points, spin-polarised): 1.9 min on 16 vCPUs (Intel Xeon)."]}}